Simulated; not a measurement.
{"formula": "Y2Ti4O11", "space_group": "C2/c", "property": "Seebeck coefficient against doping and temperature", "of": {"carriers": "electrons"}, "method": {"name": "Boltzmann equation at a constant relaxation time, on r²SCAN's bands with spin–orbit coupling", "program": "The DFT code and BoltzTraP2 26.3.1", "known_error": "In our only tests with gaps over 1 eV in r²SCAN, on three oxides and TiCoSb, whose gaps reach 2.2 eV, it fell short of all 14 measured coefficients, typically by a third. Our checks add no k-points between the lines that a note describes, so a value can occasionally be off by several times what they show, above all where many bands cross near an edge, as in a supercell."}, "notes": ["Each mass is that of one parabolic band with as many electrons and the same conductivity or Seebeck coefficient.", "The values without an axis are for grains of all orientations side by side. In so low a symmetry the axes are the conductivity's principal ones, which are found anew at each doping and temperature.", "While one sign of carrier conducts, the coefficient depends on how the relaxation time changes with energy, and not on its length. The second set of values has scattering in proportion to the density of states, which in doped crystals missed measurements by more, nearly always falling short, and sometimes had the wrong sign.", "Doping only moves the Fermi level in the static crystal's bands, which is crude at 10²¹ per cm³. Phonon drag and polarons are left out, and whether the crystal can be so doped or so heated isn't calculated.", "The remaining notes are on the crystal's structure and ground state.", "In a wide-gap oxide of Ti, V, Nb, Ta, Mo or W, the gap in r²SCAN is typically 0 to 15% below the measured edge of absorption, by our tests."], "caution": "Some of these results are doubtful; see the notes after them.", "structure": {"cell": {"a": 13.288, "b": 5.041, "c": 12.508, "beta": 109}, "sites": [["Y", "8f", 0.197, 0.0093, 0.095], ["Ti", "8f", 0.0308, 0.4486, 0.9027], ["Ti", "8f", 0.1134, 0.0583, 0.3104], ["O", "4e", 0, 0.3473, 0.25], ["O", "8f", 0.0467, 0.1384, 0.6664], ["O", "8f", 0.0698, 0.3452, 0.0568], ["O", "8f", 0.1398, 0.2682, 0.4442], ["O", "8f", 0.1621, 0.2381, 0.9018], ["O", "8f", 0.2223, 0.1817, 0.2762]], "relaxed_in": "r²SCAN", "starting_structure": "a guess, made by putting other elements into another crystal's structure, and relaxing or resizing it with learned potentials"}, "values": {"net_doping_per_cm3": [1e+18, 1e+19, 1e+20, 1e+21], "seebeck_coefficient_microvolt_per_K": {"300 K": [-767, -569, -371, -181], "600 K": [-819, -620, -422, -222], "900 K": [-849, -651, -452, -253]}, "seebeck_coefficient_with_scattering_by_density_of_states_microvolt_per_K": {"300 K": [-713, -515, -319, -145], "600 K": [-805, -606, -409, -215], "900 K": [-840, -642, -443, -246]}, "seebeck_coefficient_by_axis_microvolt_per_K": {"best conducting": {"300 K": [-780, -582, -386, -200], "600 K": [-838, -640, -441, -242], "900 K": [-865, -667, -468, -269]}, "second": {"300 K": [-771, -572, -374, -176], "600 K": [-801, -603, -404, -201], "900 K": [-826, -628, -429, -229]}, "third": {"300 K": [-709, -511, -313, -113], "600 K": [-765, -566, -368, -167], "900 K": [-813, -615, -416, -220]}}, "conductivity_over_relaxation_time_1e18_per_ohm_m_s": {"300 K": [0.0025, 0.025, 0.24, 2.2], "600 K": [0.0016, 0.016, 0.16, 1.5], "900 K": [0.0013, 0.013, 0.12, 1.2]}, "conductivity_over_relaxation_time_by_axis_1e18_per_ohm_m_s": {"best conducting": {"300 K": [0.0036, 0.036, 0.35, 3.2], "600 K": [0.0027, 0.027, 0.27, 2.6], "900 K": [0.0023, 0.023, 0.23, 2.2]}, "second": {"300 K": [0.0028, 0.028, 0.28, 2.5], "600 K": [0.0017, 0.017, 0.17, 1.6], "900 K": [0.0012, 0.012, 0.12, 1.1]}, "third": {"300 K": [0.001, 0.01, 0.098, 0.72], "600 K": [0.00042, 0.0042, 0.041, 0.34], "900 K": [0.00026, 0.0026, 0.026, 0.23]}}, "fermi_level_above_the_conduction_band_bottom_eV": {"300 K": [-0.17, -0.11, -0.05, 0.01], "600 K": [-0.4, -0.28, -0.16, -0.04], "900 K": [-0.64, -0.46, -0.29, -0.1]}, "conductivity_mass_in_electron_masses": {"300 K": [11, 11, 12, 13], "600 K": [17, 17, 18, 19], "900 K": [22, 22, 23, 24]}, "seebeck_mass_in_electron_masses": {"300 K": [8.3, 8.3, 8.3, 8.1], "600 K": [6.2, 6.2, 6.2, 5.8], "900 K": [5.2, 5.2, 5.2, 5.0]}, "highest_power_factor_over_relaxation_time_1e10_W_per_m_K2_s": {"300 K": 7.1, "600 K": 7.5, "900 K": 7.6}, "doping_at_that_power_factor_per_cm3": {"300 K": 1e+21, "600 K": 1e+21, "900 K": 1e+21}, "seebeck_coefficient_at_that_power_factor_microvolt_per_K": {"300 K": -181, "600 K": -222, "900 K": -253}, "gap_of_these_bands_eV": 3.65}, "ground_state": {"method": "r²SCAN", "program": "dft", "energy_above_hull_meV_per_atom": 3, "magnetic_order": "none"}, "notes_on_the_results": {"notes": ["The electrons are so heavy that they may hop rather than move in bands, which the calculation assumes.", "The bands have a gap of 3.65 eV, against a gap of 3.65 eV without spin–orbit coupling.", "Within 0.3 eV of their bottom, the conduction bands have minima at the zone-boundary point k = (1, 0, 0) (one valley), at the zone-boundary point k = (1, 0, 0) (one valley, 0.02 eV higher), at a point near k = (0.99, 0.39, −0.5) (2 valleys, 0.22 eV higher), at a point near k = (0.99, 0.15, −0.5) (2 valleys, 0.24 eV higher) and further off at other points. Here k is in the reciprocal axes of the conventional cell. Valleys with a barrier of under 15 meV between them count as one. Where two bands cross, the interpolation can make the crossing look like a valley.", "The sums count the calculated bands' states within 1.2 eV of the band edges, with BoltzTraP2's limit on the Fermi function's argument (fd._FD_XMAX) set to 60. For the second set, our script finds the mean squared velocity at each energy in bins of 0.005 meV, on up to eight randomly shifted k-meshes.", "BoltzTraP2 interpolated the bands from 291 k-points that symmetry leaves distinct, and misses further points near the edges by about 1 meV. The crystal's lattice planes lie up to 11.8 Å apart, so each k-point near a band edge was put on a line of 12 across the zone, at right angles to those planes. As a check, the sums were repeated with lines of half as many, and with a Fourier series that is smoother from one line to the next, each time with other random shifts. That changes the given tables of Seebeck coefficients and conductivities by 5% or less, with a coefficient's size taken as at least 86 μV/K and at most 500.", "The highest power factor is sought among the dopings of 10¹⁷ to 10²¹ per cm³ that give the coefficient the carriers' own sign, and leave the Fermi level within 0.5 eV of the gap. At 300, 600 and 900 K it is still rising at one of those limits."]}, "run_times": {"this_property": ["r²SCAN+SOC single point with band energies, 2 runs (34 atoms, 30 k-points): 46 s (bands at 36 k-points) and 63 s (bands at 59 k-points) on 16 vCPUs (AMD EPYC).", "r²SCAN+SOC single point with band energies, 2 runs (34 atoms, 30 k-points, bands at 115 k-points): 74 s to 3.8 min each on 16 vCPUs (Intel Xeon).", "BoltzTraP2, band interpolation and Boltzmann transport, 3 runs (34 atoms, 37 bands): from 41 s (150 irreducible k-points) to 49 s (291 irreducible k-points) on 4 vCPUs (AMD EPYC), summing to 2.2 min.", "BoltzTraP2, band interpolation and search for valleys (34 atoms, 37 bands, 67 irreducible k-points): 3 s on 4 vCPUs (AMD EPYC).", "Together these used 2.0 vCPU-hours."]}}